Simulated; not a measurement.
{"fragment": "CpH", "formula": "C5H6", "abbreviations": {"CpH": "cyclopentadiene, C5H6"}, "face": "γ-TiAl(110)", "about": "Part of a network of reactions for the thermal atomic layer deposition of TiAl on itself. The slab was cut from the crystal at rev-vdW-DF2's lattice (a = 2.808, c = 4.064 Å), and is 8.4 Å thick, with its lowest 57% of atoms held and Al outermost. Its indices are those of the usual four-atom cell, whose a is √2 times that one. In rev-vdW-DF2 it had the lowest surface energy, by only 1 to 3%, of 8 endings of 5 low-index faces that aren't polar, each in its smallest cell, at chemical potentials midway between those of the film's equilibria with its two neighbouring solids. In rev-vdW-DF2's tests of this slab with Cl, CO and an adatom, a finer k-mesh than the energies' moved an energy of adsorption by up to 0.02 eV (1.3%), a wider cell (where the site was the same) by 0.02 eV (1.4%), and more held layers by 0.09 eV (6.0%), where the percentages are of those energies' mean size. The film is taken to be this form of the crystal, though it may grow in another, or be amorphous. The clean slab has no moment in rev-vdW-DF2, but r²SCAN+rVV10 has a magnetic state that is 5 meV an atom lower, which isn't used.", "method": "Plane-wave PAW DFT. rev-vdW-DF2 made the structures and vibrations, from starts that learned potentials proposed, and r²SCAN+rVV10, optB88-vdW and RPBE are single points on those structures. optB88-vdW is close kin to rev-vdW-DF2, so their agreement shows little, and RPBE has no dispersion, so it binds large fragments too weakly. A star marks what is adsorbed. Each fragment is alone in its cell on a clean face, where a film that grows is crowded and rough. Energies are electronic, with no zero-point energy unless they say so. The slab is Al48Ti36, with its lowest 48 atoms held, in a cell of 1.37 nm² by 25 Å, with a dipole correction. Its k-mesh is 2×2 shifted for structures and 3×3 for energies, which are extrapolated from a Gaussian smearing of 0.2 eV. Each energy had a search for lower electronic states. rev-vdW-DF2's also tested for a magnet, and the other methods have spin only where it found one. Free molecules and solids were relaxed in rev-vdW-DF2 too, in cells and meshes of their own, and each method has one cutoff for them and the slab. Atoms count as bonded within 1.22 times the sum of their covalent radii plus 0.1 Å, and hollows of different stacking aren't told apart. Wavenumbers are with the slab held still, so by the reduced mass the stretch of a bond to one of its atoms is too low, by up to about half where that atom is much the lighter.", "search": "The learned potential PET-MAD relaxed 112 starts, which were made by docking it at random sites. It then tried 96 changes to the lowest. Another learned potential relaxed 144 more starts. DFT relaxed 5 of the proposed structures.", "known_errors": ["Against 9 binding energies of H, O and small molecules on Ru, Rh and Ir, derived from measurements, the mean absolute error was 0.33 eV (29% of the mean size) in rev-vdW-DF2, 0.49 (43%) in r²SCAN+rVV10, 0.33 (29%) in optB88-vdW and 0.29 (25%) in RPBE. In rev-vdW-DF2, all of them were too strong. RPBE's error is mostly that of NH₃ and two alkanes, which it binds too weakly or not at all. In rev-vdW-DF2, 7 differences between them of over 0.2 eV (0.61 on average) were 25% off, and 100% had the right sign. So rev-vdW-DF2 missed our pass mark (0.2 eV and 25%, with differences under 50% off and 85% right in sign). Trends between faces are barely tested. No measured case had a halogen, a precursor or a large ligand, or was on Mo or a compound.", "A random 75 early fragments were searched again, about three times as hard and from another seed. In rev-vdW-DF2 that found a state over 0.1 eV lower (3% of a mean formation energy) in 6 of them, by at most 0.8 eV. The larger ones among them had had about 50 to 65 starts on PET-MAD, where later ones have 112."], "first_starts_that_became_something_else_on_PET-MAD": {"cyclo[CCHCH2CHCH]* + H*": 5, "cyclo[CCH2CHCHCH]* + H*": 4}, "adsorption_energy_eV": {"reaction": "CpH(g) → CpH*", "rev-vdW-DF2": -0.66, "r²SCAN+rVV10": -0.67, "optB88-vdW": -0.69, "RPBE": 0.16, "range": "0.85 eV, 156% of their mean size (0.03 eV without RPBE)", "signs": "differ, but only by RPBE's"}, "formation_energy_eV": {"reaction": "5 CH4(g) → CpH* + 7 H2(g)", "rev-vdW-DF2": 5.34, "r²SCAN+rVV10": 6.09, "optB88-vdW": 5.29, "RPBE": 6.66, "range": "1.37 eV, 23% of their mean size (0.80 eV without RPBE)", "signs": "agree"}, "desorption": {"about": "Whole, by detailed balance with an ideal gas, assuming that every collision sticks with no barrier, on 15 sites a nm². It may react sooner. The adsorbate's atoms vibrate harmonically on a rigid slab, with imaginary modes and those under 50 cm⁻¹ raised to that, which understates the entropy of what is loosely bound.", "°C": [200, 300, 400], "rev-vdW-DF2_zero_point_change_on_adsorbing_eV": 0.01, "free_energy_of_adsorption_at_10_Pa_eV": {"rev-vdW-DF2": [0.61, 0.86, 1.12], "r²SCAN+rVV10": [0.59, 0.85, 1.1], "optB88-vdW": [0.58, 0.83, 1.08]}, "log10_rate_constant_per_s": {"rev-vdW-DF2": [10.5, 11.6, 12.3], "r²SCAN+rVV10": [10.3, 11.4, 12.2], "optB88-vdW": [10.2, 11.3, 12.0], "range": [0.3, 0.3, 0.3]}, "unbound_at_this_structure_or_too_weakly_bound_for_a_rate_in": ["RPBE"]}, "in_rev-vdW-DF2": {"bonded": "C to 1 Al (×2)", "bonds_to_the_slab_Å": {"C5–Al(s)": [2.25], "C10–Al(s)": [2.25]}, "own_bonds_Å": {"C1–C3": 1.4, "C3–C5": 1.43, "C5–C7": 1.52, "C1–C10": 1.43, "C7–C10": 1.52}, "bader_charge_e": -0.73, "bader_charges_e": {"C1": -0.07, "C3": -0.06, "C5": -0.4, "C7": 0.04, "C10": -0.39}, "work_function_eV": {"clean": 4.29, "with_it": 4.04}, "largest_move_of_a_slab_atom_Å": 0.17, "wavenumbers_cm-1": "58 67 102 133 164 252 384 531 709 751 752 810 819 867 882 946 953 1031 1034 1067 1097 1215 1243 1302 1387 1394 1408 2827 2966 3058 3060 3102 3118", "poses_and_their_eV_above_it_on_the_structures_mesh": [["C to 1 Al (×2)", 0.0], ["no bond to the slab", 0.18], ["C to 1 Al (×2)", 0.29]], "structure_Å": "C1 0.00 0.00 2.64; H2 -0.87 -0.64 2.74; C3 -0.03 1.40 2.64; H4 -0.93 2.00 2.75; C5 1.27 1.91 2.38; H6 1.56 2.93 2.67; C7 2.23 0.75 2.60; H8 3.15 0.77 2.01; H9 2.52 0.75 3.68; C10 1.33 -0.45 2.37; H11 1.66 -1.45 2.64; Al(s) 1.00 2.19 0.16; Al(s) 1.01 -0.71 0.16"}, "run_times": ["a search for a fragment's poses with the learned potential PET-MAD (95 atoms): 888 s on 16 vCPUs (Intel Xeon).", "relaxations with a learned potential, and not DFT (95 atoms): 19 s on one shared H100.", "rev-vdW-DF2 relaxation of a slab, 6 runs (84 to 95 atoms): 24 to 338 s each on 16 vCPUs (AMD EPYC, Intel Xeon).", "rev-vdW-DF2 single point on a slab, with a search for lower electronic states, 3 runs (84 to 95 atoms): 22 to 431 s each on 16 vCPUs (AMD EPYC, Intel Xeon).", "r²SCAN+rVV10 single point on a slab, with a search for lower electronic states, 2 runs (84 to 95 atoms): 85 to 451 s each on 16 vCPUs (AMD EPYC, Intel Xeon).", "optB88-vdW single point on a slab, with a search for lower electronic states, 2 runs (84 to 95 atoms): 35 to 100 s each on 16 vCPUs (AMD EPYC, Intel Xeon).", "RPBE single point on a slab, with a search for lower electronic states, 2 runs (84 to 95 atoms): 26 to 57 s each on 16 vCPUs (AMD EPYC, Intel Xeon).", "rev-vdW-DF2 force constants of an adsorbate by finite differences in the DFT code, 2 runs (95 atoms): 526 to 1,251 s each on 16 vCPUs (Intel Xeon)."]}